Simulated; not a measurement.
{"formula": "Eu2BiVO6", "space_group": "Cmc2_1", "property": "Mössbauer parameters", "of": {"nucleus": "151Eu"}, "method": {"name": "r²SCAN", "program": "dft", "known_error": "In our tests its isomer shifts missed 26 measured ones by 1.3 mm/s on average, of a range of 14."}, "notes": ["The parameters are for atoms at rest. Velocities are for the γ ray of 21.54 keV. The coupling is eQVzz, for the ground level's tabulated quadrupole moment Q of +903 mb (Stone, IAEA, INDC(NDS)-0833, 2021).", "The isomer shift is against EuF₃, from the density at the nucleus by a straight line that is fitted to the measured shifts of 26 sites. It spreads the shifts of Eu(II) about half as widely again as they are measured. For Eu(III) it has held only in oxides and a fluoride. Beside Cl and Br, r²SCAN left that ion partly divalent, and its shift 4 mm/s too low. We haven't compared this nucleus's calculated couplings with measured ones.", "Spin–orbit coupling is left out, which can move the gradients at and beside Eu and Bi. In our tests it moved some heavy elements' by next to nothing, and Bi's in Bi₂Se₃ by over half.", "The gradients are those of the magnetic state, whose order, uneven filling of the orbitals or slight distortion can give a site a gradient or an asymmetry that the structure's symmetry forbids.", "Where the asymmetry is near 1, the signs and Vzz's axis say little.", "The remaining notes are on the crystal's structure and ground state.", "r²SCAN can make the volume of a compound of divalent Eu 5% too small.", "r²SCAN puts europium's filled 4f states too high, so the real gap may be much wider than r²SCAN's.", "r²SCAN can choose the wrong magnetic order, or give one to a crystal that really has none."], "structure": {"cell": {"a": 9.21, "b": 12.011, "c": 5.661}, "sites": [["Eu", "8b", 0.1929, 0.1088, 0], ["Bi", "4a", 0, 0.4112, 0.0212], ["V", "4a", 0, 0.1859, 0.4511], ["O", "4a", 0, 0.0508, 0.3306], ["O", "4a", 0, 0.1904, 0.7586], ["O", "8b", 0.1471, 0.4942, 0.7592], ["O", "8b", 0.1528, 0.2488, 0.3272]], "relaxed_in": "r²SCAN", "starting_structure": "a guess, made by putting other elements into another crystal's structure, and relaxing or resizing it with learned potentials"}, "values": {"sites": {"Eu": {"isomer_shift_mm_per_s": -9.5, "quadrupole_coupling_mm_per_s": 12.85, "Vzz_1e21_V_per_m2": 10.2, "asymmetry": 1.0}}}, "ground_state": {"method": "r²SCAN", "program": "dft", "energy_above_hull_meV_per_atom": 52, "magnetic_order": "ferromagnetic"}, "notes_on_the_results": {"notes": ["At Eu the asymmetry is so near 1 that the quadrupole coupling and Vzz have no sign.", "No hyperfine field is given, since in our tests at Eu and Gd its contact part was 3 to 8 times the whole measured field."]}, "run_times": {"this_property": ["r²SCAN single point with electric field gradients (20 atoms, 120 k-points, spin-polarised): 2.0 min on 16 vCPUs (Intel Xeon)."]}}